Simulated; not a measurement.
{"formula": "BiMnCl6", "space_group": "C2", "property": "Bader charges", "method": {"name": "r²SCAN+U+rVV10 (U = 1.7 eV on Mn), with Bader's analysis of the density", "program": "our DFT code", "known_error": "In our tests on over 100 crystals, our DFT code's and VASP's mean charges of an element differed by 0.01 e in the median, and by about 0.3 e at most, in perchlorates, where our DFT code's match a calculation with all the electrons."}, "notes": ["Sites are numbered by element in the order of the structure's list, and are given only where an element's atoms differ by 0.05 e or more.", "A Bader charge is not an oxidation state: in a salt it's usually smaller, and in an alloy it also counts how the atoms share the space.", "Our own script averages the atoms' charges, and gives any maximum of the density on a bond between two like atoms of a non-metal or metalloid to those atoms.", "The values leave out spin–orbit coupling.", "The remaining notes are on the crystal's structure and ground state.", "In our tests on five chlorides and bromides, the gap in r²SCAN with a U was up to 1.5 eV too narrow.", "r²SCAN+U+rVV10 can choose the wrong magnetic order, or give one to a crystal that really has none."], "caution": "The crystal's structure or ground state is in some doubt; see the notes after the results.", "structure": {"cell": {"a": 6.484, "b": 11.581, "c": 6.069, "beta": 108.86}, "sites": [["Bi", "2a", 0, 0, 0], ["Mn", "2a", 0, 0.3246, 0], ["Cl", "4c", 0.2165, 0.3208, 0.77], ["Cl", "4c", 0.2281, 0.1701, 0.2526], ["Cl", "4c", 0.2298, 0.4712, 0.256]], "relaxed_in": "r²SCAN+U+rVV10 (U = 1.7 eV on Mn)", "starting_structure": "a calculated one from the Open Quantum Materials Database"}, "values": {"mean_charges_e": {"Bi": 1.76, "Mn": 1.61, "Cl": -0.56}, "charges_of_unlike_sites_e": {"Cl1": -0.52, "Cl2": -0.57, "Cl3": -0.59}, "mean_basin_volumes_Å3": {"Bi": 20.4, "Mn": 9.5, "Cl": 30.7}}, "ground_state": {"method": "r²SCAN+U+rVV10", "program": "our DFT code", "energy_above_hull_meV_per_atom": 31, "magnetic_order": "ferromagnetic", "kind_of_order_is_decided_in_this_method": false}, "notes_on_the_results": {"notes": ["The remaining notes are on the crystal's structure and ground state.", "The magnetic order is undecided, since the lowest states are too close to rank with confidence.", "The gap depends on the order: in r²SCAN+U+rVV10 and on the same k-points, another state, with opposed spins and no net moment, has a gap that is 0.11 eV wider."]}, "run_times": {"this_property": ["Our DFT code, r²SCAN+U+rVV10 single point with Bader charges (8 atoms, 192 k-points, spin-polarised): 58 s on 16 vCPUs (Intel Xeon)."]}}